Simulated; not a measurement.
{"material": "amorphous Si₀.₈Al₀.₂O₁.₉ on monolayer MoSe₂", "family": "amorphous insulators on monolayer channels", "design": {"channel": "MoSe2", "host": "Si", "guest": "Al", "share": 0.2, "nitrogen": 0}, "what": "one periodic stack of amorphous Si₀.₈Al₀.₂O₁.₉ and monolayer MoSe₂, with two interfaces", "formula": "Al10Mo12H8O99Se24Si40", "method": "A stack is periodic, with one perfect trigonal prismatic sheet of 12 formula units between the two faces of a film of the insulator. The film was melted and quenched alone by the learned potential PET-MAD, with every mass set to 25 u, and four hydrogens on each face, which extra anions balance (two H₂O in an oxide). Restraints kept it within 21 Å, the anions apart, and each hydrogen on an anion near its face. That potential, with D3's dispersion, laid the sheet on the film and set the stack's height. Then r²SCAN+rVV10 relaxed its atoms for up to about eight steps at Γ, and r²SCAN at one other k-point lined up the sheet and the film's middle by the potentials at their atoms. The insulator's edges are medians over 6 cells of the glass alone, which PET-MAD quenched and r²SCAN relaxed. They are from PBE0 with 1/ε∞ of exact exchange, in one snapshot of PET-MAD's zero-point and 300 K vibrations. The sheet is cut from the 2H crystal, as r²SCAN+rVV10 relaxes that. Its edges are the free sheet's in HSE06, each moved as spin–orbit coupling moves r²SCAN's. The code is our DFT code, but for the crystal, the spin–orbit shifts and the glass's ε∞, which are VASP's.", "check_against_measurements": {"summary": "This method failed its check, against 20 barriers for holes by photoemission on MoS₂ and WS₂ of one or more layers. A change of insulator was 1.31 eV off (root mean square), where 0.5 was allowed and predicting no change gives 1.28. The values were 1.0 eV off, and the worst, one each of TiO₂ and ZnO, 2.5 eV. Three changes of channel on silica were 0.95 eV off, against 0.57. Six conduction edges by internal photoemission were from 0.4 eV too low to 1.4 eV too high. These figures are from before hydrogen was tethered to the anions in the melt. The channel's gap, which the barrier for electrons subtracts, is unchecked, as are the density, the permittivity and the bonds.", "properties": {}}, "caveats": ["The barriers rest on the dipoles of the film's faces, which the potential and the assumed amount of hydrogen set, and the standard errors leave that out. The potential feels no long-range field, and nothing keeps a film unpolarised. So a stack's barriers are for the film's middle, between faces whose own can differ by 2 eV. An insulator that is grown on a sheet may meet it quite differently, and its screening of the sheet's gap isn't included.", "A stack has a gap if r²SCAN gives it over 0.3 eV at its one k-point. The others are averaged in, and the mean is unsound if they are the majority.", "By our own rule, a cell is partly crystallised if its cations' strongest Bragg peak is over half a perfect crystal's. Glassy ones have 0.15 to 0.4 of it, and some lie between.", "The hybrid's gaps of these glasses can miss those of real films by about 2 eV either way. Silica's is 9.9 eV against a measured 8.9 (Afanas'ev and Stesmans, 2000).", "The quick quench leaves defects in some films, such as molecules of water, or silicon with under four anions."], "this_stack": {"electron_barrier_ev": 1.99, "hole_barrier_ev": 5.187, "r2scan_gap_at_one_k_point_ev": 2.002}, "mean_of_all_stacks": {"electron_barrier_ev": 2.297, "hole_barrier_ev": 4.881, "percent_with_a_gap": 100.0}, "partly_crystallised": false, "strongest_bragg_peak_of_the_cations": 0.165, "closest_pair_across_without_hydrogen": {"atoms": "Se–O", "angstrom": 3.07}, "hydrogens_on_no_anion": 0, "oxygens_with_two_or_more_hydrogens": 0, "silicons_with_under_four_anions": 0, "quench_ps": 13.8, "structure_from_learned_potential": {"lattice_angstrom": [[11.46, 0.0, 0.0], [-5.73, 9.924, 0.0], [0.0, 0.0, 28.333]], "sites_fractional": [["Mo", 0.1925, 0.6667, 0.0587], ["Se", 0.8592, 0.3329, 0.9999], ["Se", 0.8586, 0.3331, 0.1167], ["Mo", 0.3593, 0.0005, 0.0591], ["Se", 0.0267, 0.6673, 0.0001], ["Se", 0.025, 0.6664, 0.1171], ["Mo", 0.1913, 0.1659, 0.0587], ["Se", 0.8592, 0.8332, 0.0003], ["Se", 0.8588, 0.8344, 0.1169], ["Mo", 0.3587, 0.4992, 0.0588], ["Se", 0.0257, 0.1668, 0.0], ["Se", 0.0247, 0.1666, 0.1169], ["Mo", 0.5265, 0.8336, 0.0589], ["Se", 0.193, 0.5005, 0.0002], ["Se", 0.1918, 0.4997, 0.1169], ["Mo", 0.5256, 0.3322, 0.0583], ["Se", 0.1927, 0.9996, 0.0005], ["Se", 0.1916, 0.9999, 0.1174], ["Mo", 0.693, 0.6664, 0.0588], ["Se", 0.3583, 0.3329, 0.0001], ["Se", 0.3591, 0.3317, 0.1164], ["Mo", 0.8585, 0.0007, 0.0584], ["Se", 0.5263, 0.6656, 0.0012], ["Se", 0.5262, 0.6664, 0.117], ["Mo", 0.6919, 0.1662, 0.0584], ["Se", 0.36, 0.8342, 0.0011], ["Se", 0.3593, 0.8334, 0.1174], ["Mo", 0.8596, 0.4997, 0.0582], ["Se", 0.5248, 0.1655, 1.0], ["Se", 0.5265, 0.167, 0.117], ["Mo", 0.0258, 0.8335, 0.0588], ["Se", 0.6923, 0.4998, 0.9999], ["Se", 0.6933, 0.4989, 0.1159], ["Mo", 0.0256, 0.333, 0.0585], ["Se", 0.6912, 0.9992, 0.9999], ["Se", 0.6922, 0.0006, 0.117], ["Si", 0.1223, 0.2677, 0.5859], ["O", 0.7661, 0.6285, 0.2927], ["Si", 0.25, 0.8601, 0.4081], ["O", 0.3563, 0.8426, 0.3764], ["O", 0.6657, 0.305, 0.6325], ["Si", 0.9525, 0.8367, 0.7881], ["O", 0.6937, 0.8275, 0.8935], ["O", 0.558, 0.7279, 0.2413], ["O", 0.6167, 0.3636, 0.3122], ["Si", 0.2709, 0.0011, 0.7925], ["O", 0.3475, 0.0208, 0.8442], ["Si", 0.9611, 0.6647, 0.5147], ["O", 0.3591, 0.49, 0.2144], ["Si", 0.6137, 0.4236, 0.7338], ["O", 0.3156, 0.1242, 0.494], ["O", 0.4303, 0.8502, 0.8431], ["O", 0.2825, 0.5517, 0.5016], ["Si", 0.5499, 0.7605, 0.7555], ["O", 0.2815, 0.6548, 0.5754], ["O", 0.527, 0.2103, 0.2352], ["Al", 0.6326, 0.637, 0.6697], ["O", 0.146, 0.6356, 0.6528], ["O", 0.1051, 0.7154, 0.4117], ["O", 0.7103, 0.3829, 0.7613], ["Si", 0.496, 0.2225, 0.2908], ["Si", 0.8242, 0.7664, 0.5777], ["O", 0.4311, 0.528, 0.5758], ["Si", 0.3417, 0.9579, 0.6095], ["O", 0.1121, 0.907, 0.798], ["O", 0.228, 0.9735, 0.3808], ["Si", 0.5032, 0.5682, 0.2407], ["O", 0.54, 0.8007, 0.5315], ["Si", 0.8886, 0.6355, 0.7113], ["O", 0.9656, 0.1895, 0.2958], ["O", 0.6278, 0.633, 0.3771], ["O", 0.5552, 0.8812, 0.3087], ["O", 0.3692, 0.9772, 0.5533], ["O", 0.0303, 0.8186, 0.4934], ["O", 0.0563, 0.1876, 0.7307], ["Si", 0.5086, 0.4596, 0.8264], ["O", 0.5204, 0.3368, 0.8488], ["O", 0.7222, 0.5592, 0.7008], ["Si", 0.7668, 0.5865, 0.2365], ["O", 0.0629, 0.6208, 0.5338], ["Si", 0.2896, 0.5215, 0.8007], ["O", 0.0489, 0.047, 0.4787], ["O", 0.3618, 0.4486, 0.8281], ["O", 0.5802, 0.1253, 0.7937], ["O", 0.5564, 0.1238, 0.4909], ["O", 0.7269, 0.0028, 0.2355], ["O", 0.8196, 0.2544, 0.459], ["O", 0.6015, 0.5306, 0.4511], ["Al", 0.6252, 0.5141, 0.3274], ["O", 0.3986, 0.6363, 0.7654], ["O", 0.8818, 0.2606, 0.7589], ["O", 0.9312, 0.5233, 0.7053], ["O", 0.154, 0.416, 0.7732], ["O", 0.4038, 0.6854, 0.9126], ["Si", 0.9469, 0.3304, 0.4227], ["O", 0.7141, 0.9599, 0.5989], ["O", 0.9231, 0.93, 0.7535], ["O", 0.3671, 0.526, 0.4228], ["Si", 0.5474, 0.2068, 0.668], ["O", 0.7156, 0.7028, 0.6183], ["Al", 0.8834, 0.0513, 0.2614], ["O", 0.991, 0.8932, 0.4047], ["O", 0.5428, 0.4753, 0.7697], ["Si", 0.979, 0.0371, 0.7106], ["Si", 0.2946, 0.6911, 0.6316], ["O", 0.7972, 0.1869, 0.638], ["O", 0.3439, 0.1587, 0.7795], ["O", 0.9836, 0.1437, 0.6055], ["O", 0.7614, 0.2647, 0.5504], ["O", 0.9647, 0.7507, 0.6729], ["Si", 0.014, 0.4941, 0.6653], ["O", 0.4842, 0.0938, 0.3189], ["Al", 0.3452, 0.3509, 0.322], ["Si", 0.9507, 0.5905, 0.4158], ["Si", 0.0558, 0.2231, 0.3426], ["Si", 0.2431, 0.4401, 0.4595], ["Si", 0.0529, 0.8898, 0.6435], ["O", 0.3397, 0.9415, 0.7541], ["O", 0.8908, 0.5668, 0.4694], ["O", 0.0835, 0.0119, 0.6792], ["O", 0.6227, 0.7369, 0.7121], ["Si", 0.6467, 0.8699, 0.2687], ["Al", 0.1433, 0.5318, 0.5407], ["O", 0.0481, 0.3868, 0.6882], ["O", 0.9921, 0.9966, 0.2389], ["Si", 0.3764, 0.485, 0.6292], ["O", 0.7881, 0.8806, 0.2909], ["Si", 0.1974, 0.1628, 0.4984], ["O", 0.353, 0.2221, 0.2938], ["O", 0.5132, 0.2986, 0.701], ["O", 0.0858, 0.3684, 0.5582], ["Si", 0.3911, 0.0355, 0.4992], ["O", 0.3827, 0.8536, 0.6334], ["O", 0.8862, 0.7319, 0.2207], ["O", 0.2402, 0.5904, 0.8397], ["O", 0.4806, 0.5089, 0.2951], ["O", 0.8505, 0.653, 0.5527], ["Si", 0.7058, 0.7552, 0.8455], ["O", 0.9356, 0.4512, 0.3964], ["Si", 0.6913, 0.9107, 0.544], ["Al", 0.4138, 0.644, 0.5438], ["O", 0.2013, 0.3557, 0.3356], ["O", 0.3611, 0.6097, 0.6536], ["Al", 0.4641, 0.9437, 0.3337], ["Si", 0.7352, 0.6501, 0.4226], ["O", 0.1849, 0.1975, 0.5524], ["Al", 0.7261, 0.243, 0.7577], ["O", 0.8491, 0.0108, 0.6795], ["Si", 0.0333, 0.314, 0.7392], ["O", 0.1863, 0.9002, 0.622], ["O", 0.0945, 0.1064, 0.3539], ["O", 0.4249, 0.0976, 0.6379], ["O", 0.2115, 0.7505, 0.8992], ["O", 0.0335, 0.8707, 0.3148], ["O", 0.4538, 0.3902, 0.3725], ["O", 0.965, 0.8854, 0.5992], ["Si", 0.9688, 0.8913, 0.4604], ["O", 0.6156, 0.5403, 0.2163], ["Si", 0.7154, 0.1714, 0.5023], ["O", 0.9254, 0.4405, 0.617], ["O", 0.5938, 0.1276, 0.7088], ["Si", 0.7886, 0.2989, 0.6062], ["O", 0.6412, 0.7946, 0.8028], ["O", 0.9094, 0.6925, 0.7639], ["O", 0.5457, 0.8987, 0.7445], ["Si", 0.4934, 0.509, 0.4093], ["Al", 0.9055, 0.8234, 0.2738], ["Al", 0.4675, 0.185, 0.823], ["O", 0.6228, 0.5938, 0.853], ["O", 0.0912, 0.4094, 0.4507], ["Si", 0.5008, 0.0068, 0.7511], ["O", 0.8651, 0.808, 0.8357], ["Si", 0.09, 0.964, 0.3604], ["O", 0.7895, 0.4603, 0.2238], ["O", 0.9648, 0.2341, 0.3856], ["O", 0.7881, 0.8461, 0.538], ["O", 0.2451, 0.3023, 0.4686], ["O", 0.8326, 0.6133, 0.3913], ["Si", 0.8373, 0.0721, 0.6297], ["O", 0.3189, 0.9152, 0.4602], ["O", 0.7339, 0.0417, 0.5109], ["O", 0.8035, 0.7814, 0.4555], ["Si", 0.322, 0.7211, 0.8734], ["O", 0.2313, 0.3462, 0.6276], ["O", 0.4877, 0.4841, 0.662], ["H", 0.6162, 0.2787, 0.2256], ["H", 0.0886, 0.0505, 0.2417], ["H", 0.3477, 0.4233, 0.1912], ["H", 0.8612, 0.457, 0.2403], ["H", 0.4113, 0.9253, 0.846], ["H", 0.2192, 0.8354, 0.8903], ["H", 0.7526, 0.8358, 0.9192], ["H", 0.5009, 0.7388, 0.9094]]}, "structure_after_r2scan": {"lattice_angstrom": [[11.46, 0.0, 0.0], [-5.73, 9.924, 0.0], [0.0, 0.0, 28.333]], "sites_fractional": [["Mo", 0.2223, 0.692, 0.0579], ["Se", 0.8891, 0.3583, 0.9992], ["Se", 0.8891, 0.3583, 0.1165], ["Mo", 0.3893, 0.0255, 0.0583], ["Se", 0.0556, 0.6919, 0.9993], ["Se", 0.0556, 0.6918, 0.1167], ["Mo", 0.2214, 0.1906, 0.0577], ["Se", 0.8884, 0.8583, 0.9993], ["Se", 0.8888, 0.8592, 0.1165], ["Mo", 0.3882, 0.525, 0.058], ["Se", 0.0554, 0.1918, 0.9991], ["Se", 0.0553, 0.1915, 0.1166], ["Mo", 0.556, 0.8585, 0.0585], ["Se", 0.2218, 0.5252, 0.9993], ["Se", 0.2218, 0.5255, 0.1166], ["Mo", 0.5562, 0.3582, 0.0576], ["Se", 0.2224, 0.0243, 0.9993], ["Se", 0.2216, 0.0247, 0.1168], ["Mo", 0.7226, 0.6916, 0.0582], ["Se", 0.3886, 0.3584, 0.9991], ["Se", 0.3887, 0.357, 0.1157], ["Mo", 0.8886, 0.0254, 0.0578], ["Se", 0.5562, 0.6914, 0.0003], ["Se", 0.5555, 0.6911, 0.1171], ["Mo", 0.7221, 0.1917, 0.0579], ["Se", 0.3901, 0.8593, 0.9998], ["Se", 0.3888, 0.8585, 0.117], ["Mo", 0.8896, 0.5253, 0.0577], ["Se", 0.5554, 0.1913, 0.9991], ["Se", 0.5563, 0.1923, 0.1168], ["Mo", 0.0553, 0.8582, 0.058], ["Se", 0.7228, 0.5255, 0.999], ["Se", 0.7234, 0.5248, 0.1158], ["Mo", 0.0558, 0.3586, 0.0579], ["Se", 0.7214, 0.0247, 0.9993], ["Se", 0.7227, 0.0258, 0.1168], ["Si", 0.1113, 0.2609, 0.5851], ["O", 0.77, 0.6244, 0.2919], ["Si", 0.2391, 0.8512, 0.4091], ["O", 0.3443, 0.8286, 0.3788], ["O", 0.6556, 0.3006, 0.632], ["Si", 0.9475, 0.8337, 0.7875], ["O", 0.6944, 0.8335, 0.8918], ["O", 0.5487, 0.7083, 0.2461], ["O", 0.6192, 0.3571, 0.3242], ["Si", 0.2664, 0.9985, 0.7931], ["O", 0.3426, 0.0182, 0.8446], ["Si", 0.949, 0.6584, 0.5136], ["O", 0.3535, 0.4642, 0.2198], ["Si", 0.6066, 0.4211, 0.7341], ["O", 0.3058, 0.1194, 0.4934], ["O", 0.4329, 0.8511, 0.8429], ["O", 0.2715, 0.546, 0.5014], ["Si", 0.5454, 0.7593, 0.7547], ["O", 0.269, 0.6488, 0.5747], ["O", 0.5455, 0.2058, 0.2459], ["Al", 0.6224, 0.6314, 0.6689], ["O", 0.1349, 0.6313, 0.652], ["O", 0.0923, 0.707, 0.4123], ["O", 0.7033, 0.3805, 0.7612], ["Si", 0.5054, 0.2151, 0.3005], ["Si", 0.8133, 0.7608, 0.5768], ["O", 0.4189, 0.5219, 0.5751], ["Si", 0.333, 0.9548, 0.6095], ["O", 0.1072, 0.9049, 0.797], ["O", 0.2187, 0.9648, 0.3816], ["Si", 0.4988, 0.5493, 0.2445], ["O", 0.5285, 0.7959, 0.5323], ["Si", 0.8796, 0.6319, 0.71], ["O", 0.9539, 0.1771, 0.296], ["O", 0.6121, 0.6128, 0.3781], ["O", 0.5476, 0.8617, 0.3141], ["O", 0.3637, 0.9771, 0.5536], ["O", 0.0191, 0.8121, 0.4926], ["O", 0.0494, 0.1854, 0.7301], ["Si", 0.5022, 0.4595, 0.8266], ["O", 0.5142, 0.3365, 0.8487], ["O", 0.7132, 0.5556, 0.7002], ["Si", 0.7678, 0.5798, 0.2354], ["O", 0.0502, 0.6125, 0.532], ["Si", 0.2843, 0.5211, 0.7999], ["O", 0.0393, 0.0399, 0.4766], ["O", 0.3541, 0.4453, 0.8269], ["O", 0.5757, 0.1234, 0.7943], ["O", 0.5464, 0.118, 0.4896], ["O", 0.7075, 0.9853, 0.2389], ["O", 0.8107, 0.2462, 0.4582], ["O", 0.5893, 0.5199, 0.4533], ["Al", 0.638, 0.5146, 0.3288], ["O", 0.394, 0.6354, 0.7645], ["O", 0.8765, 0.2601, 0.7586], ["O", 0.9197, 0.5178, 0.7038], ["O", 0.1488, 0.4165, 0.7717], ["O", 0.4069, 0.6771, 0.9087], ["Si", 0.9384, 0.3238, 0.4218], ["O", 0.7044, 0.9536, 0.599], ["O", 0.9179, 0.9272, 0.7529], ["O", 0.3601, 0.524, 0.4238], ["Si", 0.5393, 0.2038, 0.6685], ["O", 0.7047, 0.6971, 0.6173], ["Al", 0.8686, 0.0396, 0.2614], ["O", 0.9795, 0.8818, 0.403], ["O", 0.5389, 0.4763, 0.7698], ["Si", 0.9717, 0.0345, 0.7102], ["Si", 0.2833, 0.6856, 0.6308], ["O", 0.7859, 0.1814, 0.6372], ["O", 0.3396, 0.1563, 0.7799], ["O", 0.9725, 0.1377, 0.605], ["O", 0.75, 0.2591, 0.5496], ["O", 0.9547, 0.7462, 0.6712], ["Si", 0.0034, 0.4889, 0.6642], ["O", 0.4961, 0.0882, 0.3295], ["Al", 0.3421, 0.3337, 0.3255], ["Si", 0.9382, 0.5821, 0.415], ["Si", 0.0501, 0.2156, 0.3412], ["Si", 0.2333, 0.4358, 0.459], ["Si", 0.0429, 0.8861, 0.6422], ["O", 0.3349, 0.9389, 0.7545], ["O", 0.875, 0.5608, 0.4684], ["O", 0.0741, 0.0086, 0.6777], ["O", 0.615, 0.7344, 0.7104], ["Si", 0.6361, 0.8521, 0.2722], ["Al", 0.1319, 0.5252, 0.5397], ["O", 0.0392, 0.3827, 0.687], ["O", 0.9753, 0.9858, 0.2371], ["Si", 0.3651, 0.4789, 0.6285], ["O", 0.7829, 0.8697, 0.2919], ["Si", 0.1862, 0.1563, 0.4972], ["O", 0.3592, 0.2073, 0.2998], ["O", 0.5057, 0.2968, 0.7011], ["O", 0.0758, 0.3629, 0.558], ["Si", 0.3815, 0.0311, 0.4989], ["O", 0.372, 0.8481, 0.6327], ["O", 0.8845, 0.7253, 0.2191], ["O", 0.2372, 0.592, 0.8386], ["O", 0.4828, 0.4915, 0.2991], ["O", 0.8397, 0.6472, 0.5521], ["Si", 0.7015, 0.755, 0.8451], ["O", 0.9246, 0.4435, 0.396], ["Si", 0.6806, 0.9053, 0.5441], ["Al", 0.4022, 0.6385, 0.5434], ["O", 0.1969, 0.3443, 0.3323], ["O", 0.349, 0.6034, 0.6527], ["Al", 0.4629, 0.9308, 0.339], ["Si", 0.7214, 0.6366, 0.4238], ["O", 0.1714, 0.1889, 0.5513], ["Al", 0.7205, 0.2415, 0.7585], ["O", 0.8405, 0.0082, 0.6798], ["Si", 0.0274, 0.3126, 0.7385], ["O", 0.1769, 0.8973, 0.6207], ["O", 0.0866, 0.0986, 0.3549], ["O", 0.4154, 0.0921, 0.6394], ["O", 0.2162, 0.7508, 0.8994], ["O", 0.0305, 0.8661, 0.3132], ["O", 0.4212, 0.3591, 0.3812], ["O", 0.9542, 0.8808, 0.5979], ["Si", 0.9583, 0.8836, 0.4585], ["O", 0.6128, 0.5266, 0.2185], ["Si", 0.7051, 0.1655, 0.5014], ["O", 0.9154, 0.4347, 0.6157], ["O", 0.5876, 0.1267, 0.7093], ["Si", 0.7776, 0.2935, 0.6053], ["O", 0.6387, 0.7929, 0.8012], ["O", 0.9045, 0.6903, 0.7623], ["O", 0.5421, 0.8983, 0.7437], ["Si", 0.478, 0.491, 0.4112], ["Al", 0.9034, 0.8185, 0.2718], ["Al", 0.4613, 0.1832, 0.8242], ["O", 0.6145, 0.5941, 0.8532], ["O", 0.0812, 0.4062, 0.4508], ["Si", 0.496, 0.0049, 0.7518], ["O", 0.8597, 0.8031, 0.8348], ["Si", 0.0825, 0.9563, 0.3596], ["O", 0.7933, 0.4545, 0.2256], ["O", 0.9624, 0.2315, 0.3849], ["O", 0.7766, 0.8401, 0.537], ["O", 0.2328, 0.297, 0.4685], ["O", 0.8176, 0.6015, 0.3902], ["Si", 0.8271, 0.0672, 0.6297], ["O", 0.3062, 0.907, 0.4615], ["O", 0.7233, 0.0361, 0.511], ["O", 0.7926, 0.7727, 0.4543], ["Si", 0.3243, 0.7204, 0.873], ["O", 0.221, 0.3389, 0.6269], ["O", 0.4771, 0.479, 0.6612], ["H", 0.6359, 0.2712, 0.2363], ["H", 0.0666, 0.0364, 0.2262], ["H", 0.3487, 0.41, 0.1929], ["H", 0.885, 0.4734, 0.2259], ["H", 0.4128, 0.9247, 0.8465], ["H", 0.2313, 0.8411, 0.8964], ["H", 0.7596, 0.8529, 0.9165], ["H", 0.503, 0.7398, 0.9103]]}, "definitions": "The barrier for holes is the channel's valence edge less the insulator's, and that for electrons is the insulator's conduction edge less the channel's. By our own rule, the glass's valence edge passes over one filled level for every 20 anions, which in oxides usually puts it 0.2 to 0.7 eV under the highest, and with nitrogen can put it further. Its conduction edge passes over up to as many empty levels that are spread over fewer than ten atoms.", "run_times": ["r²SCAN and HSE06 on the channel in our DFT code, 2 runs (3 to 12 atoms): 10 to 58 s each on 16 vCPUs (AMD EPYC).", "melt, quench and vibrations of the glass with PET-MAD, 6 runs (116 atoms): 2,184 to 2,346 s each on 4 vCPUs (AMD EPYC).", "r²SCAN relaxation of the glass in our DFT code, 6 runs (116 atoms): 107 to 225 s each on 16 vCPUs (AMD EPYC, Intel Xeon).", "levels of the glass in our DFT code, once with HSE06 and twice with dielectric-dependent PBE0, 6 runs (116 atoms): 189 to 423 s each on 16 vCPUs (AMD EPYC).", "melt and quench of the film with PET-MAD, 16 runs (157 atoms): 2,177 to 3,056 s each on 4 vCPUs (AMD EPYC).", "relaxation of the sheet on the film with PET-MAD and D3, 16 runs (193 atoms): 630 to 1,792 s each on 4 vCPUs (AMD EPYC).", "r²SCAN+rVV10 relaxation of the stack in our DFT code, 16 runs (193 atoms): 75 to 249 s each on 16 vCPUs (AMD EPYC, Intel Xeon)."]}